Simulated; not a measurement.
{"formula": "CsSmCdSe3", "space_group": "Cmcm", "property": "band gap under pressure", "method": {"name": "r²SCAN+rVV10, from cells of slightly less and more volume with the shape and atoms relaxed, at 0 K", "program": "our DFT code", "known_error": "In our tests of r²SCAN on nine mostly stiff crystals without moments, the gap's dE/d ln V was on average 1.0 eV from the measured one and its dE/dP 7 meV per GPa, though a soft crystal's error per GPa can be many times that; none of those tests used our PAW files with 4f in the core."}, "notes": ["With 4f held in the core, the band edges are those of the other electrons, and the real crystal may have a 4f level between them.", "The remaining notes are on the crystal's structure and ground state.", "Sm is calculated as trivalent, with its 4f electrons held in the core, so their moment and levels are left out. Its PAW file is pslibrary's, regenerated with an added f projector that was set by agreement with VASP.", "Sm's empty 4f level may really lie below the conduction band, and narrow the gap.", "The gap in r²SCAN+rVV10 is usually too narrow, unless a real 4f level lies inside it."], "caution": "Some of these results are doubtful; see the notes after them.", "structure": {"cell": {"a": 4.306, "b": 15.795, "c": 11.225}, "sites": [["Cs", "4c", 0, 0.2572, 0.25], ["Sm", "4a", 0, 0, 0], ["Cd", "4c", 0, 0.5419, 0.25], ["Se", "4c", 0, 0.9399, 0.25], ["Se", "8f", 0, 0.3771, 0.5483]], "relaxed_in": "r²SCAN+rVV10", "starting_structure": "a measured one from the Crystallography Open Database"}, "values": {"gap_slope_with_pressure_meV_per_GPa": null, "gap_slope_with_log_volume_eV": null, "least_direct_gap_slope_with_log_volume_eV": -0.79, "hydrostatic_bulk_modulus_GPa": 24.8}, "ground_state": {"method": "r²SCAN+rVV10", "program": "our DFT code", "energy_above_hull_meV_per_atom": 0, "band_gap_eV": 2.56, "magnetic_order_without_4f_moments": "none"}, "notes_on_the_results": {"notes": ["With 2% less and more volume (steps of 0.02 in ln V), and the shape and atoms relaxed, the pressure changes by +0.52 and −0.47 GPa, which is a bulk modulus of 24.8 GPa. Each 1% of volume changes a by 0.20%, b by 0.58% and c by 0.21%.", "The r²SCAN+rVV10 gap changes by −37 meV when squeezed and by −14 meV when stretched. Those make no single slope, as the bottom of the conduction bands moves to another k-point when stretched. The squeezed side alone gives a dE/d ln V of 1.87 eV and the stretched side −0.68, and neither counts as a result.", "The least direct gap changes by +14 meV when squeezed and by −17 meV when stretched, so its dE/d ln V is −0.79 eV and its dE/dP is 31.7 meV per GPa.", "A slope of under 1 eV in the volume is within the method's error, so even its sign is unsure."]}, "run_times": {"this_property": ["Our DFT code, r²SCAN+rVV10 relaxation in a fixed cell, 6 runs (12 atoms, 120 k-points): from 12 s (1 step) to 24 s (4 steps) on 16 vCPUs (AMD EPYC), summing to 2.0 min.", "Our DFT code, r²SCAN+rVV10 single point with band energies, 3 runs (12 atoms, 24 k-points, bands at 54 k-points): 11 to 12 s each on 16 vCPUs (AMD EPYC), summing to 35 s.", "Together these used 41 vCPU-minutes."]}}